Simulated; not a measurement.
{"formula": "CuAs2O4", "space_group": "P4_2/mbc", "property": "the optical frequencies, with the atoms that move in each", "method": {"name": "lattice dynamics at Γ, starting from the crystal as relaxed in HSE06", "program": "our DFT code", "as_run": ["Our DFT code calculated the vibrations at Γ by perturbation theory in HSE06, for the relaxed crystal, in its magnetic order. The force constants come from a coarser k-mesh than usual, on which soft polar vibrations come out too soft."], "in_general": "The harmonic frequencies at the zone centre of the primitive cell are calculated in the ground state's own method and magnetic order, for a metal or an insulator. They leave out the longitudinal shift, anharmonicity and the rest of the zone, so they can't show that a crystal is stable. Against 15 or more crystals' measurements, r²SCAN's and HSE06's highest frequency was typically 2 or 3% off, more if soft. Our DFT code gives the force constants, or VASP the forces on displaced atoms, from which our own scripts take them. The scripts impose the crystal's symmetry and the acoustic sum rule, and find the modes."}, "notes": ["Our DFT code calculated the vibrations at Γ by perturbation theory in HSE06, for the relaxed crystal, in its magnetic order. The force constants come from a coarser k-mesh than usual, on which soft polar vibrations come out too soft."], "caution": "Some of these results are doubtful; see the notes after them.", "structure": {"cell": {"a": 8.883, "c": 5.562}, "sites": [["Cu", "4d", 0, 0.5, 0.25], ["As", "8h", 0.1568, 0.2091, 0], ["O", "8g", 0.2119, 0.7119, 0.25], ["O", "8h", 0.1148, 0.4028, 0]], "relaxed_in": "HSE06", "starting_structure": "a measured one from the Crystallography Open Database"}, "values": {"lowest_optical_vibration_at_Γ_in_cm⁻¹": null, "highest_vibration_at_Γ_without_the_longitudinal_shift_in_cm⁻¹": null}, "notes_on_the_results": {"notes": ["This tool's values are printed only as calculated, and are too unsure to count as results. It has a soft vibration that may be polar, which may need a finer k-mesh than is used for a cell of this size.", "Optical vibrations at Γ in cm⁻¹, each with the element that has the largest share of its kinetic energy: 26 (72% As), 47 (×2, 65% As), 53 (67% As), 54 (×2, 56% Cu), 57 (74% As), 63 (×2, 67% As), 65 (69% O), 81 (60% O), 98 (×2, 82% Cu), 113 (63% As), 124 (×2, 89% O), 124 (×2, 58% O), 125 (66% As), 130 (67% As), 132 (67% As), 167 (52% O), 174 (55% O), 177 (55% As), 181 (×2, 61% As), 193 (×2, 61% Cu), 194 (62% As), 227 (56% O), 240 (57% O), 253 (70% As), 255 (×2, 35% O), 262 (76% As), 275 (×2, 52% As), 276 (×2, 66% O), 314 (58% O), 336 (50% O), 375 (51% O), 385 (×2, 81% O), 394 (57% O), 415 (×2, 39% O), 419 (×2, 99% O), 426 (42% O), 441 (51% O), 442 (70% O), 453 (×2, 72% O), 464 (78% O), 500 (79% O), 507 (86% O), 508 (×2, 86% O), 508 (85% O), 513 (×2, 75% O), 524 (77% O), 524 (76% O), 539 (81% O), 582 (×2, 93% O), 587 (99% O), 595 (100% O), 611 (×2, 88% O), 655 (90% O), 668 (92% O), 737 (×2, 89% O), 778 (×2, 90% O), 786 (91% O), 803 (91% O), 815 (90% O), 829 (90% O). In a polar crystal these are the transverse frequencies.", "Each element's frequency in cm⁻¹, if one of its atoms moved in every primitive cell, all in step, with the other atoms held, as a root mean square over sites and directions: Cu 258, As 292 and O 490. The root mean square of all the frequencies at Γ, with the three acoustic ones as zero, is 414 cm⁻¹."]}, "run_times": {"this_calculation": ["Our DFT code, HSE06 DFPT Γ-point phonons with their ground state (28 atoms, 8 k-points, spin-polarised): 36 min on 32 vCPUs (AMD EPYC)."]}}